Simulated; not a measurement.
{"formula": "CsSn", "space_group": "P-43n", "property": "electric field gradients and quadrupole couplings", "method": {"name": "r²SCAN", "program": "dft", "known_error": "In our tests on 74 crystals, 83 quadrupole couplings of various elements lay typically 10% from the measured ones, and within 25% four times in five, though small ones can be far off."}, "notes": ["The gradients are for atoms at rest. Vzz is the tensor's principal value of largest size. A coupling is the size of eQVzz/h, for the isotope's tabulated quadrupole moment Q (Stone, IAEA, INDC(NDS)-0833, 2021). A site's number counts its element's sites in the structure's order.", "Spin–orbit coupling is left out, which can move the gradients at and beside Sn. In our tests it moved some heavy elements' by next to nothing, and Bi's in Bi₂Se₃ by over half.", "The remaining notes are on the crystal's structure and ground state.", "The gap in r²SCAN is typically 20 to 30% too narrow, by our tests."], "caution": "Some of these results are doubtful; see the notes after them.", "values": {"sites": {"Cs1": {"Vzz_1e21_V_per_m2": -3.49, "asymmetry": 0.0, "Vzz_axis": "along ⟨111⟩", "isotope": "133Cs", "quadrupole_coupling_size_MHz": 0.289, "highest_NQR_line_MHz": 0.062}, "Cs2": {"Vzz_1e21_V_per_m2": -4.62, "asymmetry": 0.58, "Vzz_axis": "at 21° to its shortest bond (to Sn)", "isotope": "133Cs", "quadrupole_coupling_size_MHz": 0.383, "highest_NQR_line_MHz": 0.079}, "Sn1": {"Vzz_1e21_V_per_m2": 1.24, "asymmetry": 0.0}, "Sn2": {"Vzz_1e21_V_per_m2": -3.0, "asymmetry": 0.96}}}, "structure": {"cell": {"a": 14.688}, "sites": [["Cs", "8e", 0.1666, 0.1666, 0.1666], ["Cs", "24i", 0.0655, 0.1414, 0.6638], ["Sn", "8e", 0.429, 0.429, 0.429], ["Sn", "24i", 0.0661, 0.4231, 0.6802]], "relaxed_in": "r²SCAN", "starting_structure": "a measured one from the Crystallography Open Database"}, "ground_state": {"method": "r²SCAN", "program": "dft", "energy_above_hull_meV_per_atom": 0, "magnetic_order": "none"}, "notes_on_the_results": {"notes": ["Where the asymmetry is near 1, Vzz's sign and axis say little.", "The remaining notes are on the crystal's structure and ground state.", "Its volume ends 5% larger than in the measured structure from which it began, which is beyond the usual error."]}, "run_times": {"this_property": ["r²SCAN single point with electric field gradients (64 atoms, 3×3×3 k-mesh): 1.8 min on 16 vCPUs (Intel Xeon)."]}}